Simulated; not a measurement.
{"formula": "RbGa2P5O16", "space_group": "Pc", "property": "elastic stiffness", "method": {"name": "r²SCAN, from the stresses under strains of about 1% with the atoms relaxed, at 0 K", "program": "dft", "known_error": "In our tests of r²SCAN on semiconductors and insulators without moments, the bulk modulus was typically 6% from the measured one (167 crystals), and the shear modulus 4%, mostly too high (57)."}, "notes": ["The constants are the independent ones, in Voigt's notation, with x along a and y in the plane of a and b.", "The first three moduli are a polycrystal's, as Hill's means of Reuss's and Voigt's bounds, and they give the sound speeds and the Debye temperature. The hydrostatic bulk modulus is a single crystal's, in the limit of zero pressure. The minimum conductivity is Cahill's estimate of what vibrations alone would carry in the same solid fully disordered, at high temperature, and isn't the crystal's.", "An elastically stable crystal can still have unstable vibrations.", "The remaining notes are on the crystal's structure and ground state.", "The gap in r²SCAN is typically 20 to 30% too narrow, by our tests."], "values": {"bulk_modulus_GPa": 55.3, "shear_modulus_GPa": 37.8, "young_modulus_GPa": 92.3, "poisson_ratio": 0.22, "elastically_stable": true, "elastic_constants_GPa": {"C11": 97.5, "C12": 30.1, "C13": 29.8, "C22": 120, "C23": 28.5, "C33": 117, "C44": 36.2, "C55": 35.4, "C66": 39.2, "C15": -1.4, "C25": -12.8, "C35": -16.0, "C46": -3.7}, "density_g_per_cm3": 3.27, "hydrostatic_bulk_modulus_GPa": 53.8, "bulk_modulus_bounds_GPa": [53.8, 56.8], "shear_modulus_bounds_GPa": [36.9, 38.6], "universal_anisotropy_index": 0.27, "bulk_over_shear_modulus": 1.46, "young_moduli_along_x_y_z_GPa": [84.7, 104, 99.2], "linear_compressibilities_along_x_y_z_per_TPa": [6.68, 5.75, 6.15], "longitudinal_sound_speed_km_per_s": 5.69, "transverse_sound_speed_km_per_s": 3.4, "mean_sound_speed_km_per_s": 3.76, "debye_temperature_K": 471, "minimum_lattice_thermal_conductivity_W_per_m_K": 1.2}, "structure": {"cell": {"a": 7.41, "b": 9.221, "c": 10.209, "beta": 112.09}, "sites": [["Rb", "2a", 0.0032, 0.2033, 0.0069], ["Ga", "2a", 0.0625, 0.3687, 0.6021], ["Ga", "2a", 0.6218, 0.1384, 0.2094], ["P", "2a", 0.3755, 0.137, 0.6115], ["P", "2a", 0.4241, 0.2944, 0.8686], ["P", "2a", 0.477, 0.4565, 0.2284], ["P", "2a", 0.7136, 0.126, 0.5397], ["P", "2a", 0.8771, 0.4156, 0.2693], ["O", "2a", 0.1745, 0.1976, 0.5464], ["O", "2a", 0.2058, 0.2953, 0.8058], ["O", "2a", 0.3058, 0.4788, 0.6134], ["O", "2a", 0.3817, 0.024, 0.139], ["O", "2a", 0.4736, 0.2974, 0.2569], ["O", "2a", 0.4923, 0.177, 0.5169], ["O", "2a", 0.4995, 0.2156, 0.7582], ["O", "2a", 0.5075, 0.4554, 0.8715], ["O", "2a", 0.5255, 0.2295, 0.0093], ["O", "2a", 0.6657, 0.4941, 0.198], ["O", "2a", 0.701, 0.0626, 0.3997], ["O", "2a", 0.7662, 0.0116, 0.655], ["O", "2a", 0.8342, 0.2614, 0.586], ["O", "2a", 0.8476, 0.2537, 0.2507], ["O", "2a", 0.9531, 0.4637, 0.4218], ["O", "2a", 0.9924, 0.4659, 0.1841]], "relaxed_in": "r²SCAN", "starting_structure": "a measured one from the Crystallography Open Database"}, "ground_state": {"method": "r²SCAN", "program": "dft", "energy_above_hull_meV_per_atom": 0, "magnetic_order": "none"}, "run_times": {"this_property": ["r²SCAN relaxation in a fixed cell for the elastic constants, 9 runs (48 atoms, 36 k-points): from 65 s (4 steps) to 4.2 min (7 steps) on 16 vCPUs, summing to 21 min."]}}